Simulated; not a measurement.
{"formula": "CrPd15In4", "space_group": "P4/mmm", "property": "Bader charges", "method": {"name": "r²SCAN, with Bader's analysis of the density", "program": "our DFT code", "known_error": "In our tests on over 100 crystals, our DFT code's and VASP's mean charges of an element differed by 0.01 e in the median, and by about 0.3 e at most, in perchlorates, where our DFT code's match a calculation with all the electrons."}, "notes": ["A Bader charge is not an oxidation state: in a salt it's usually smaller, and in an alloy it also counts how the atoms share the space.", "Our own script averages the atoms' charges, and gives any maximum of the density on a bond between two like atoms of a non-metal or metalloid to those atoms.", "Electrons between the atoms, as in an electride, count as an atom's unless the density has a maximum there.", "The remaining notes are on the crystal's structure and ground state.", "r²SCAN puts the magnetic metals Cr, Fe and Co too low in energy beside many of their compounds, so one that has been made can seem unstable, most of all where that element is among its competing phases.", "r²SCAN can give a metal moments that are too large, or that the real one lacks, and can choose the wrong order."], "values": {"mean_charges_e": {"Cr": 1.04, "Pd": -0.3, "In": 0.85}, "mean_basin_volumes_Å3": {"Cr": 10.8, "Pd": 16.4, "In": 14.6}}, "structure": {"cell": {"a": 3.973, "c": 19.93}, "sites": [["Cr", "1a", 0, 0, 0], ["Pd", "1c", 0.5, 0.5, 0], ["Pd", "2e", 0, 0.5, 0.5], ["Pd", "2h", 0.5, 0.5, 0.1949], ["Pd", "2h", 0.5, 0.5, 0.3982], ["Pd", "4i", 0, 0.5, 0.0945], ["Pd", "4i", 0, 0.5, 0.297], ["In", "2g", 0, 0, 0.1973], ["In", "2g", 0, 0, 0.3989]], "relaxed_in": "r²SCAN", "starting_structure": "a calculated one from the Alexandria database"}, "ground_state": {"method": "r²SCAN", "program": "our DFT code", "energy_above_hull_meV_per_atom": 23, "magnetic_order": "antiferromagnetic"}, "run_times": {"this_property": ["Our DFT code, r²SCAN single point with Bader charges (40 atoms, 200 k-points, spin-polarised): 2.6 min on 16 vCPUs (AMD EPYC)."]}}